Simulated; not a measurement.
{"formula": "SeO2", "space_group": "P4_2/mbc", "property": "core-level binding energy in X-ray photoemission", "of": {"line": "Se 3d5/2"}, "method": {"name": "HSE06 without the valence electrons' spin–orbit coupling, with a core electron taken out of one atom in a supercell of 48 atoms, and the valence electrons relaxed (ΔSCF)", "program": "dft", "known_error": "In our tests without moments, this calculation in HSE06 put 15 measured lines of elements past Ti too low by 0.4 to 2.8 eV, so only differences between one element's crystals should be set against measurements."}, "notes": ["The hole leaves the supercell charged. The DFT code adds 0.60 eV for its periodic images, with the electrons' permittivity of 3.6 to 4.5 that it gives in r²SCAN.", "Counted from the valence band's top, an energy tells as much of that top as of the atom's charge, and a spectrum that is counted from the Fermi level would lie higher.", "The energies are the calculation's own, with no measured line to set their scale. In the supercell, the DFT code's search for a lower state of the electrons was off. Satellites, vibrations and surfaces are left out.", "The remaining notes are on the crystal's structure and ground state.", "The gap in r²SCAN+rVV10 is typically 20 to 30% too narrow, by our tests."], "values": {"binding_energy_from_the_valence_band_top_eV": 55.72, "counted_from": "the valence band's top"}, "structure": {"cell": {"a": 8.283, "c": 5.065}, "sites": [["Se", "8h", 0.1352, 0.207, 0], ["O", "8g", 0.3622, 0.8622, 0.25], ["O", "8h", 0.0586, 0.8278, 0]], "relaxed_in": "r²SCAN+rVV10", "starting_structure": "a calculated one from the Materials Project"}, "ground_state": {"method": "r²SCAN+rVV10", "program": "dft", "energy_above_hull_meV_per_atom": 0, "magnetic_order": "none"}, "notes_on_the_results": {"notes": ["The same calculation in plain r²SCAN gives 57.14 eV. Part of that difference is the core's own, and alike in all of the element's crystals.", "The remaining notes are on the crystal's structure and ground state.", "The crystal's relaxation began in space group Pbam with 24 atoms in the primitive cell, and ended within 0.03 Å of the higher symmetry of space group P4_2/mbc."]}, "run_times": {"this_property": ["HSE06 single point (24 atoms, 16 k-points): 22 s on 16 vCPUs (AMD EPYC).", "r²SCAN DFPT permittivity and Born charges with their ground state (24 atoms, 24 k-points, further k-points of its own for the field's response): 21 s on 16 vCPUs (AMD EPYC).", "pydefect, image-charge correction: 3 s on 4 vCPUs (AMD EPYC).", "HSE06 ΔSCF core-level binding energy from a ground state and a spin-polarised core-hole run (48 atoms, 2×2×2 k-mesh): 31 min on 16 vCPUs (Intel Xeon).", "r²SCAN+rVV10 single point (24 atoms, 16 k-points): 8 s on 4 vCPUs (AMD EPYC).", "r²SCAN single point (24 atoms, 16 k-points): 7 s on 4 vCPUs (AMD EPYC).", "r²SCAN ΔSCF core-level binding energy from a ground state and a spin-polarised core-hole run (48 atoms, 2×2×2 k-mesh): 38 s on 16 vCPUs (Intel Xeon).", "Together these used 8.7 vCPU-hours."]}}